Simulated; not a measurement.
{"formula": "Ag2CoGaF7", "space_group": "Imma", "property": "effective masses", "method": {"name": "r²SCAN+U without spin–orbit coupling or phonons, as the bare bands' conductivity masses, averaged over each edge's carriers at 300 K", "program": "The DFT code and BoltzTraP2 26.3.1"}, "notes": ["A carrier's mass is the harmonic mean over directions.", "The distance to the next band is the least at one k-point, among the states within 0.1 eV of the edge.", "The moments are held in their order, which a real crystal may have lost at 300 K. Another order, even of nearly the same energy, can halve or double a heavy mass.", "These masses can depend strongly on the U, and with the same U two codes differed by a quarter in one of our tests. Real carriers in such a crystal may hop as small polarons, which are left out.", "The remaining notes are on the crystal's structure and ground state.", "In our tests on five chlorides and bromides, the gap in r²SCAN with a U was up to 1.5 eV too narrow. We have tested no fluoride, whose gap may be several eV too narrow.", "r²SCAN+U can choose the wrong magnetic order, or give one to a crystal that really has none."], "caution": "Some of these results are doubtful; see the notes after them.", "structure": {"cell": {"a": 7.3, "b": 10.249, "c": 7.751}, "sites": [["Ag", "4a", 0, 0, 0], ["Ag", "4c", 0.25, 0.25, 0.25], ["Co", "4d", 0.25, 0.25, 0.75], ["Ga", "4b", 0, 0, 0.5], ["F", "4e", 0, 0.25, 0.8539], ["F", "8h", 0, 0.0867, 0.2812], ["F", "16j", 0.1879, 0.1155, 0.5651]], "relaxed_in": "r²SCAN+U (U = 2.3 eV on Co)", "starting_structure": "a calculated one from the Materials Cloud three-dimensional crystals database, as copied in the data set Massive Atomic Diversity"}, "values": {"electron_mass_mₑ": 0.53, "electron_masses_by_direction_mₑ": {"along a": 0.51, "along b": 0.53, "along c": 0.54}, "electron_density_of_states_mass_mₑ": 0.52, "effective_density_of_conduction_states_at_300_K_per_cm3": 9.4e+18, "conduction_bottom_at": "Γ", "distance_to_the_next_conduction_band_of_its_spin_eV": 1.87, "hole_mass_mₑ": 8.0, "hole_masses_by_direction_mₑ": {"along a": 4.9, "along c": 9.4, "along b": 16}, "hole_density_of_states_mass_mₑ": 6.5, "effective_density_of_valence_states_at_300_K_per_cm3": 4.2e+20, "valence_top_at": "Γ", "distance_to_the_next_valence_band_of_its_spin_eV": 0.06}, "ground_state": {"method": "r²SCAN+U", "program": "dft", "energy_above_hull_meV_per_atom": 9, "magnetic_order": "antiferromagnetic"}, "notes_on_the_results": {"on_the_method": {"known_error": "We have no test on magnets or on bands as narrow as its holes', whose masses depend strongly on the functional and the U, and whose real carriers often hop as small polarons."}}, "run_times": {"this_property": ["r²SCAN+U single point with band energies, 5 runs (22 atoms, 5×5×5 k-mesh, spin-polarised): from 30 s (bands at 148 k-points) to 73 s (bands at 320 k-points) on 16 vCPUs, summing to 4.1 min.", "BoltzTraP2, band interpolation and Boltzmann transport (22 atoms, 10 bands, 466 irreducible k-points): 6 s on 4 vCPUs (AMD EPYC).", "Together these used 66 vCPU-minutes."]}}